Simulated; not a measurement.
{"formula": "YHf2Fe9", "space_group": "R-3m", "property": "magnetic moments under pressure", "method": {"name": "r²SCAN, from cells of slightly less and more volume with the shape and atoms relaxed, at 0 K", "program": "dft", "known_error": "In our tests of r²SCAN on three strongly magnetic metals, the net moment's fall with pressure was within 12% of the measured one in two of them, but three times too small in YFe₂, and in 29 crystals whose d ln m/d ln V was 1 or more, another meta-GGA found no magnetic order in half, and typically differed by a factor of two in the rest."}, "notes": ["The values leave out spin–orbit coupling.", "The remaining notes are on the crystal's structure and ground state.", "r²SCAN puts the magnetic metals Cr, Fe and Co too low in energy beside many of their compounds, so one that has been made can seem unstable, most of all where that element is among its competing phases.", "r²SCAN can give a metal moments that are too large, or that the real one lacks, and can choose the wrong order."], "structure": {"cell": {"a": 5.011, "c": 23.943}, "sites": [["Y", "3a", 0, 0, 0], ["Hf", "6c", 0, 0, 0.1432], ["Fe", "3b", 0, 0, 0.5], ["Fe", "6c", 0, 0, 0.333], ["Fe", "18h", 0.1656, 0.8344, 0.2487]], "relaxed_in": "r²SCAN", "starting_structure": "a calculated one from the Alexandria database"}, "values": {"log_moment_slope_with_log_volume": 0.83, "hydrostatic_bulk_modulus_GPa": 145}, "ground_state": {"method": "r²SCAN", "program": "dft", "energy_above_hull_meV_per_atom": 1, "magnetic_order": "ferrimagnetic"}, "notes_on_the_results": {"notes": ["With 2% less and more volume (steps of 0.02 in ln V), and the shape and atoms relaxed, in the same magnetic order, the pressure changes by +3.05 and −2.77 GPa, which is a bulk modulus of 145 GPa. Each 1% of volume changes a by 0.35% and c by 0.30%.", "The integral of the spin density's size, which is 2.29 μB per atom, changes by −1.65% when squeezed and by +1.65% when stretched, so d ln m/d ln V is 0.83. The net moment changes by −0.164 and +0.176 μB per formula unit."]}, "run_times": {"this_property": ["r²SCAN relaxation in a fixed cell, 7 runs (12 atoms, 500 k-points, spin-polarised): from 17 s (3 steps) to 41 s (2 steps) on 16 vCPUs, summing to 3.4 min."]}}